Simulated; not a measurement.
{"formula": "C12H19CuN5O2S", "space_group": "P-1", "property": "band gap", "method": {"name": "HSE06, without phonons or spin–orbit coupling", "program": "dft", "known_error": "In our tests on nine magnetic oxides of copper, HSE06's gap was always wider than the measured one, by 1.4 eV on average."}, "notes": ["Excitations within a partly filled d shell can absorb light far below this gap.", "Coordinates of k are in the reciprocal axes of the conventional cell.", "The remaining notes are on the crystal's structure and ground state.", "r²SCAN+rVV10 can choose the wrong magnetic order, or give one to a crystal that really has none."], "caution": "The crystal's structure or ground state is in some doubt; see the notes after the results.", "values": {"band_gap_eV": 2.98, "gap_type": "direct", "valence_top_at": "zone-boundary point k = (0, 0.5, 0)", "conduction_bottom_at": "zone-boundary point k = (0, 0.5, 0)", "least_direct_gap_eV": 2.98, "sizes_of_the_largest_moments_within_atomic_spheres_μB": {"Cu": 0.65}}, "structure": {"cell": {"a": 6.876, "b": 7.671, "c": 13.962, "alpha": 88.83, "beta": 97.04, "gamma": 100.88}, "sites": [["Cu", "2i", 0.102, 0.3895, 0.3088], ["C", "2i", 0.0048, 0.6637, 0.1654], ["C", "2i", 0.1586, 0.6447, 0.8598], ["C", "2i", 0.1912, 0.8237, 0.8158], ["C", "2i", 0.2188, 0.7513, 0.2018], ["C", "2i", 0.2302, 0.4456, 0.5044], ["C", "2i", 0.2605, 0.7853, 0.3102], ["C", "2i", 0.2528, 0.2259, 0.1348], ["C", "2i", 0.2684, 0.6188, 0.458], ["C", "2i", 0.2743, 0.4156, 0.6096], ["C", "2i", 0.2717, 0.6208, 0.9556], ["C", "2i", 0.3161, 0.9813, 0.8667], ["C", "2i", 0.3587, 0.7818, 0.5153], ["O", "2i", 0.1049, 0.1533, 0.4709], ["O", "2i", 0.1157, 0.9796, 0.68], ["N", "2i", 0.0358, 0.5232, 0.8093], ["N", "2i", 0.0987, 0.8254, 0.7296], ["N", "2i", 0.1496, 0.3163, 0.4435], ["N", "2i", 0.165, 0.1867, 0.0584], ["N", "2i", 0.224, 0.6218, 0.365], ["H", "2i", 0.0318, 0.9418, 0.6145], ["H", "2i", 0.0253, 0.3156, 0.9122], ["H", "2i", 0.0982, 0.2711, 0.8004], ["H", "2i", 0.1665, 0.8757, 0.3307], ["H", "2i", 0.2043, 0.5003, 0.6514], ["H", "2i", 0.2496, 0.8798, 0.166], ["H", "2i", 0.2636, 0.7297, 1.0032], ["H", "2i", 0.2172, 0.4945, 0.9891], ["H", "2i", 0.2191, 0.2774, 0.6265], ["H", "2i", 0.2758, 0.8881, 0.4953], ["H", "2i", 0.2353, 0.0282, 0.9211], ["H", "2i", 0.3214, 0.6706, 0.1798], ["H", "2i", 0.3619, 0.7591, 0.5926], ["H", "2i", 0.3538, 0.0878, 0.8157], ["H", "2i", 0.4158, 0.8536, 0.3283], ["H", "2i", 0.4296, 0.6286, 0.9477], ["H", "2i", 0.4343, 0.4476, 0.6336], ["H", "2i", 0.4535, 0.9482, 0.9039], ["H", "2i", 0.5126, 0.8284, 0.4999], ["S", "2i", 0.374, 0.282, 0.2418]], "relaxed_in": "r²SCAN+rVV10", "starting_structure": "a measured one from the Crystallography Open Database"}, "ground_state": {"method": "r²SCAN+rVV10", "program": "dft", "energy_above_hull_meV_per_atom": 261, "band_gap_eV": 1.38, "magnetic_order": "antiferromagnetic", "kind_of_order_is_decided_in_this_method": false}, "notes_on_the_results": {"notes": ["The remaining notes are on the crystal's structure and ground state.", "Its volume ends 8% smaller than in the measured structure from which it began. The calculation leaves out thermal and zero-point expansion.", "The magnetic order is undecided, since the lowest states are too close to rank with confidence.", "The gap depends on the order: in r²SCAN+rVV10 and on the same k-points, another state, with a net moment of 1.0 μB per formula unit, has a gap that is 0.06 eV narrower."]}, "run_times": {"this_property": ["HSE06 single point with band energies (80 atoms, 12 k-points, bands at 7 k-points, spin-polarised): 4.8 min on 32 vCPUs (Intel Xeon)."]}}